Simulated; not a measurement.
{"formula": "YGa", "space_group": "Cmcm", "property": "a calculation that gave no result", "of": {"calculation": "magnetocrystalline anisotropy", "settings": {"functional": "r2SCAN", "self-consistent": false}}, "method": {"name": "magnetocrystalline anisotropy, for the crystal as relaxed in r²SCAN", "program": "dft"}, "caution": "The crystal's structure or ground state is in some doubt; see the notes after the results.", "structure": {"cell": {"a": 4.32, "b": 10.872, "c": 4.07}, "sites": [["Y", "4c", 0, 0.1394, 0.25], ["Ga", "4c", 0, 0.4261, 0.25]], "relaxed_in": "r²SCAN", "starting_structure": "a measured one from the Crystallography Open Database"}, "ground_state": {"method": "r²SCAN", "program": "dft", "energy_above_hull_meV_per_atom": 0, "magnetic_order": "ferromagnetic"}, "notes_on_the_results": {"notes": ["The anisotropy is not settled, since the spins' response to spin–orbit coupling could not be solved.", "The remaining notes are on the crystal's structure and ground state.", "DFT often gives a metal weak moments that the real one lacks, so this one's may not be real."]}, "run_times": {"this_calculation": ["r²SCAN single point with force-theorem magnetic anisotropy, stopped by an error (4 atoms, 540 k-points, spin-polarised): 10 s on 16 vCPUs (AMD EPYC)."]}}